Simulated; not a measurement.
{"formula": "Zr3Mn2Ga6", "space_group": "Pmmn", "property": "electric field gradients and quadrupole couplings", "method": {"name": "r²SCAN", "program": "dft", "known_error": "In our tests on 74 crystals, none a known magnet or with a U, 83 quadrupole couplings lay typically 10% from the measured ones, but small ones can be far off, and in four salts with nearly degenerate d orbitals Fe's Mössbauer splittings were mostly 1.6 to 3 times too large."}, "notes": ["The gradients are for atoms at rest. Vzz is the tensor's principal value of largest size. A coupling is the size of eQVzz/h, for the isotope's tabulated quadrupole moment Q (Stone, IAEA, INDC(NDS)-0833, 2021). A site's number counts its element's sites in the structure's order.", "The remaining notes are on the crystal's structure and ground state.", "r²SCAN can give a metal moments that are too large, or that the real one lacks, and can choose the wrong order."], "caution": "Some of these results are doubtful; see the notes after them.", "values": {"sites": {"Zr1": {"Vzz_1e21_V_per_m2": 3.74, "asymmetry": 0.62, "isotope": "91Zr", "quadrupole_coupling_size_MHz": 15.9, "highest_NQR_line_MHz": 4.48}, "Zr2": {"Vzz_1e21_V_per_m2": 2.99, "asymmetry": 0.73, "isotope": "91Zr", "quadrupole_coupling_size_MHz": 12.7, "highest_NQR_line_MHz": 3.51}, "Mn": {"Vzz_1e21_V_per_m2": 3.89, "asymmetry": 0.18, "isotope": "55Mn", "quadrupole_coupling_size_MHz": 31.0, "highest_NQR_line_MHz": 9.25}, "Ga1": {"Vzz_1e21_V_per_m2": 11.1, "asymmetry": 0.41, "Vzz_axis": "along a", "isotope": "69Ga", "quadrupole_coupling_size_MHz": 45.7, "highest_NQR_line_MHz": 23.5}, "Ga2": {"Vzz_1e21_V_per_m2": 7.41, "asymmetry": 0.52, "Vzz_axis": "along c", "isotope": "69Ga", "quadrupole_coupling_size_MHz": 30.6, "highest_NQR_line_MHz": 16.0}, "Ga3": {"Vzz_1e21_V_per_m2": 7.29, "asymmetry": 0.3, "isotope": "69Ga", "quadrupole_coupling_size_MHz": 30.1, "highest_NQR_line_MHz": 15.3}, "Ga4": {"Vzz_1e21_V_per_m2": -5.4, "asymmetry": 0.46, "Vzz_axis": "along b", "isotope": "69Ga", "quadrupole_coupling_size_MHz": 22.3, "highest_NQR_line_MHz": 11.5}}}, "structure": {"origin_choice": 2, "cell": {"a": 5.476, "b": 8.778, "c": 7.775}, "sites": [["Zr", "2a", 0.25, 0.25, 0.2319], ["Zr", "4e", 0.25, 0.5299, 0.6432], ["Mn", "4c", 0, 0, 0], ["Ga", "2a", 0.25, 0.25, 0.8698], ["Ga", "2b", 0.25, 0.75, 0.9215], ["Ga", "4e", 0.25, 0.5617, 0.2691], ["Ga", "4f", 0.0083, 0.25, 0.5498]], "relaxed_in": "r²SCAN", "starting_structure": "a calculated one from the Materials Project"}, "ground_state": {"method": "r²SCAN", "program": "dft", "energy_above_hull_meV_per_atom": 0, "magnetic_order": "antiferromagnetic"}, "notes_on_the_results": {"notes": ["By Löwdin's projections, Ga1's p orbital along the axis of Vzz holds 0.59 electrons, and the two across it 0.87 each on average; Ga2's p orbital along the axis of Vzz holds 0.71 electrons, and the two across it 0.93 each on average; Ga3's p orbital along the axis of Vzz holds 0.70 electrons, and the two across it 0.86 each on average. These counts move charge from anions to cations, so they compare only between sites with like neighbours, and to about 0.03 electron. In our tests such counts followed large changes of a gradient, but not always those of about 10%.", "At Zr1, Zr2 and Mn, a coarser mesh of k-points may change the gradient by up to a quarter, or by 0.04 × 10²¹ V/m² where it is small.", "The gradients are those of the magnetic state, whose order, uneven filling of the orbitals or slight distortion can give a site a gradient or an asymmetry that the structure's symmetry forbids. Where it makes a site's atoms differ, the largest is given. Vzz runs from +10.6 to +11.1 at Ga1, from +6.91 to +7.41 at Ga2, from +6.27 to +7.29 at Ga3, from −5.40 to −5.17 at Ga4, from +2.83 to +3.74 at Zr1 and from −2.55 to +2.99 at Zr2. An NQR line leaves out the hyperfine field of that order, which would split it.", "The remaining notes are on the crystal's structure and ground state.", "A non-collinear magnetic order, of which none was calculated, is likely to be lower.", "In its magnetic order, a distortion shifts atoms by up to 0.04 Å, which is averaged out in the structure that is given."]}, "run_times": {"this_property": ["r²SCAN single point with electric field gradients, 2 runs (44 atoms, spin-polarised): 4.2 min (72 k-points) and 11 min (144 k-points) on 16 vCPUs (AMD EPYC).", "r²SCAN single point (44 atoms, 144 k-points, spin-polarised): 9.3 min on 16 vCPUs (AMD EPYC).", "Together these used 6.4 vCPU-hours."]}}